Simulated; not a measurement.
{"material": "YIn on c-BN(110)", "family": "contacts to nitride semiconductors", "design": {"semiconductor": "c-BN", "face": "(110)", "contact": "YIn"}, "name": "YIn on c-BN(110)", "semiconductor": "c-BN", "semiconductor_face": "(110)", "contact": "YIn", "contact_structure": "relaxed from COD 1539397", "contact_space_group": "Pm-3m", "spin": "none, so any magnetic order is left out", "terminating_element": null, "segregated_element": null, "method": "Periodic cells of alternating semiconductor and contact, each with two interfaces and its own orientation of the contact, which takes the strain. The learned potential PET-MAD chose each cell's endings and arrangement. Our DFT code then relaxed all but the semiconductor's middle in r²SCAN (PAW, 480 eV). A barrier joins r²SCAN's Fermi level to the bulk's HSE06 band edges through the electrostatic potential in that middle, with spin–orbit coupling in the valence edge. It and the interface energy are means of the cell's two interfaces. The interface energy is against the bulk semiconductor and the strained contact, whose strain energy is the learned potential's, at the chemical potentials given, which are in the middle of any range that is left free, and against the pure element for any added atoms. That with no reservoir has each cell at the potentials that favour it least, of those that the two crystals allow. A relaxation has settled once its forces are under 0.12 eV/Å and the next step promises under 0.03 eV, or once they are under 0.35 eV/Å and two steps have gained under 0.03 eV.", "check_against_measurements": {"summary": "This method failed its comparison with measurements on such contacts. Against published electron barriers of 13 contacts on GaN and AlN, it was 1.16 eV off (root mean square), though studies of n-type and p-type layers differ by more than that among themselves. Within one study, the difference between two contacts was 1.00 eV off, which is worse than the 0.42 eV of predicting none. AlGaN₂, BN, most compounds and interface energies are unchecked. That comparison came before the search was made to favour stoichiometric faces, and a rerun of most of its cases was still worse than predicting none. The calculated gaps of GaN and AlN are 3.15 and 5.61 eV, against a measured 3.43 (Liu et al., MRS Proceedings) and 6.02 (Physical Review B 82, 075208, 2010). So these values are this method's, and aren't known to be a real contact's.", "properties": {}}, "notes": ["every interface is clean and at 0 K; the search lets the outer 3 to 4 Å of each crystal mix, which for a reactive metal can take up most or all of the contact, as that may be only 11 Å thick", "the search is short and can miss the lowest arrangement, and the barriers have no image lowering or band bending", "the k-mesh is shifted to leave out the zone's centre, so states at a band's very edge aren't sampled; a negative barrier means that the Fermi level lies in the band, and its size is rough", "VASP supplied the band edges' small steps from the k-mesh to the true extrema, and the spin–orbit shift", "in choosing the cells, any more or less N than a stoichiometric face has was priced at whichever end of the semiconductor's range of chemical potentials favours it least"], "electron_barrier_eV": 2.64, "hole_barrier_eV": 3.14, "hse06_band_gap_eV": 5.78, "interface_energy_J_per_m2": 2.41, "interface_energy_with_no_reservoir_J_per_m2": 2.77, "values_are": "means over the cells", "cells_without_a_result": 0, "barrier_standard_error_eV": 0.16, "barrier_standard_error_is": "from the 0.27 eV by which such a contact's cells usually scatter", "chemical_potentials_against_the_elements_eV": {"B": -1.32, "N": -1.32, "Y": -0.62, "In": -0.62}, "cells": [{"contact_face": "(100)", "contact_strains_percent": [2.1, -3.8], "area_angstrom2": 55.4, "formula": "B90In12N90Y16", "electron_barrier_eV": 2.76, "hole_barrier_eV": 3.02, "interface_energy_J_per_m2": 2.53, "k_mesh": [4, 4, 1], "largest_force_eV_per_angstrom": 0.135, "relaxation_settled": true, "thickest_mixed_layer_angstrom": 0.0, "contact_atoms": 28, "contact_atoms_over_3.6_angstrom_from_the_semiconductors": 20, "structure_from_the_learned_potential": {"lattice_angstrom": [[0.0, 7.227, 0.0], [-7.665, 0.0, 0.0], [2.542, -3.602, 33.821]], "species": ["In", "In", "In", "In", "Y", "Y", "Y", "Y", "N", "N", "N", "N", "N", "N", "B", "B", "B", "B", "B", "B", "N", "N", "B", "N", "B", "N", "N", "N", "B", "B", "B", "B", "N", "N", "N", "N", "B", "N", "N", "B", "B", "B", "B", "B", "B", "B", "N", "N", "N", "B", "B", "N", "B", "N", "B", "N", "N", "N", "B", "N", "N", "B", "B", "B", "B", "B", "N", "N", "N", "N", "N", "N", "N", "N", "B", "B", "B", "B", "B", "B", "N", "N", "N", "N", "N", "N", "B", "B", "B", "B", "B", "B", "N", "N", "N", "N", "N", "N", "B", "B", "B", "B", "B", "B", "N", "N", "N", "N", "N", "N", "B", "B", "B", "B", "B", "B", "N", "N", "N", "N", "N", "N", "B", "B", "B", "B", "B", "B", "N", "N", "N", "N", "N", "N", "B", "B", "B", "B", "B", "B", "B", "B", "B", "N", "N", "B", "N", "N", "N", "N", "B", "B", "B", "B", "N", "N", "N", "B", "N", "B", "B", "B", "N", "N", "B", "B", "B", "B", "N", "N", "N", "B", "B", "N", "N", "N", "B", "B", "B", "B", "B", "B", "N", "N", "N", "N", "N", "N", "Y", "Y", "Y", "Y", "In", "In", "In", "In", "Y", "Y", "Y", "Y", "In", "In", "In", "In", "Y", "Y", "Y", "Y"], "cartesian_positions_angstrom": [[-0.002, 1.478, -13.604], [-0.002, 5.092, -13.603], [-3.833, 1.473, -13.384], [-3.832, 5.087, -13.384], [-1.775, 3.255, -11.61], [-1.772, 6.869, -11.61], [-5.89, 6.866, -11.617], [-5.892, 3.253, -11.618], [-0.004, 6.282, -9.634], [-0.006, 2.672, -9.634], [-2.576, 2.66, -9.553], [-5.105, 6.277, -9.554], [-5.108, 2.665, -9.554], [-2.564, 6.275, -9.55], [-6.397, 5.473, -9.478], [-1.271, 5.471, -9.477], [-1.277, 1.863, -9.474], [-6.4, 1.863, -9.479], [-3.843, 1.966, -9.348], [-3.835, 5.586, -9.342], [-6.401, 4.474, -8.322], [-1.277, 0.864, -8.316], [-0.006, 7.199, -8.323], [-3.84, 0.879, -8.321], [-0.002, 3.581, -8.319], [-1.273, 4.472, -8.32], [-3.837, 4.489, -8.322], [-6.402, 0.866, -8.321], [-2.547, 3.603, -8.282], [-5.127, 3.603, -8.282], [-2.552, -0.008, -8.276], [-5.127, -0.007, -8.283], [-0.001, 6.308, -7.04], [-0.008, 2.695, -7.033], [-5.113, 2.706, -7.015], [-2.561, 2.705, -7.019], [-6.397, 5.412, -7.0], [-2.558, 6.315, -7.011], [-5.118, 6.321, -7.018], [-1.279, 1.801, -6.994], [-1.27, 5.412, -6.997], [-6.397, 1.801, -6.995], [-3.836, 1.812, -6.981], [-3.84, 5.424, -6.975], [-0.005, 3.61, -5.737], [-0.001, -0.003, -5.746], [-1.283, 4.507, -5.746], [-6.391, 0.897, -5.745], [-6.396, 4.512, -5.746], [-2.555, -0.002, -5.722], [-5.12, 3.615, -5.728], [-3.837, 0.901, -5.747], [-5.117, -0.001, -5.729], [-1.28, 0.895, -5.743], [-2.559, 3.615, -5.736], [-3.84, 4.512, -5.736], [-0.005, 6.316, -4.48], [-7.666, 2.704, -4.472], [-1.281, 5.417, -4.464], [-5.118, 2.703, -4.472], [-2.561, 6.312, -4.465], [-6.391, 5.419, -4.461], [-6.393, 1.805, -4.463], [-1.274, 1.807, -4.462], [-3.834, 1.811, -4.462], [-3.837, 5.419, -4.456], [-5.113, 6.317, -4.469], [-2.552, 2.707, -4.476], [-1.278, 4.517, -3.194], [-1.278, 0.903, -3.194], [-6.387, 4.517, -3.194], [-6.387, 0.903, -3.194], [-3.832, 4.517, -3.194], [-3.832, 0.903, -3.194], [0.0, 0.0, -3.194], [0.0, 3.613, -3.194], [-5.11, 0.0, -3.194], [-5.11, 3.613, -3.194], [-2.555, 0.0, -3.194], [-2.555, 3.613, -3.194], [0.0, 6.323, -1.916], [0.0, 2.71, -1.916], [-5.11, 6.323, -1.916], [-5.11, 2.71, -1.916], [-2.555, 6.323, -1.916], [-2.555, 2.71, -1.916], [-6.387, 1.807, -1.916], [-6.387, 5.42, -1.916], [-3.832, 1.807, -1.916], [-3.832, 5.42, -1.916], [-1.278, 1.807, -1.916], [-1.278, 5.42, -1.916], [-6.387, 0.903, -0.639], [-6.387, 4.517, -0.639], [-3.832, 0.903, -0.639], [-3.832, 4.517, -0.639], [-1.278, 0.903, -0.639], [-1.278, 4.517, -0.639], [-5.11, 3.613, -0.639], [-5.11, 7.227, -0.639], [-2.555, 3.613, -0.639], [-2.555, 7.227, -0.639], [0.0, 3.613, -0.639], [0.0, 7.227, -0.639], [-5.11, 2.71, 0.639], [-5.11, 6.323, 0.639], [-2.555, 2.71, 0.639], [-2.555, 6.323, 0.639], [-7.665, 2.71, 0.639], [-7.665, 6.323, 0.639], [-3.832, 5.42, 0.639], [-3.832, 1.807, 0.639], [-1.278, 5.42, 0.639], [-1.278, 1.807, 0.639], [-6.387, 5.42, 0.639], [-6.387, 1.807, 0.639], [-3.832, 4.517, 1.916], [-3.832, 0.903, 1.916], [-1.278, 4.517, 1.916], [-1.278, 0.903, 1.916], [-6.387, 4.517, 1.916], [-6.387, 0.903, 1.916], [-2.555, 0.0, 1.916], [-2.555, 3.613, 1.916], [0.0, 0.0, 1.916], [0.0, 3.613, 1.916], [-5.11, 0.0, 1.916], [-5.11, 3.613, 1.916], [-2.555, 6.323, 3.194], [-2.555, 2.71, 3.194], [0.0, 6.323, 3.194], [0.0, 2.71, 3.194], [-5.11, 6.323, 3.194], [-5.11, 2.71, 3.194], [-1.278, 1.807, 3.194], [-1.278, 5.42, 3.194], [-6.387, 1.807, 3.194], [-6.387, 5.42, 3.194], [-3.832, 1.807, 3.194], [-3.832, 5.42, 3.194], [-7.662, -0.002, 4.461], [-2.556, 3.608, 4.463], [-2.558, -0.001, 4.457], [-1.278, 4.508, 4.473], [-1.277, 0.897, 4.472], [0.008, 3.614, 4.461], [-3.832, 4.505, 4.476], [-3.836, 0.893, 4.476], [-6.385, 4.513, 4.481], [-6.385, 0.893, 4.476], [-5.109, -0.009, 4.471], [-5.111, 3.609, 4.473], [-1.281, 5.434, 5.709], [-1.279, 1.814, 5.71], [-2.561, 6.324, 5.741], [-0.0, 6.322, 5.743], [-2.558, 2.704, 5.744], [-3.839, 5.412, 5.737], [-7.666, 2.706, 5.743], [-3.842, 1.798, 5.737], [-6.382, 5.417, 5.738], [-6.381, 1.799, 5.737], [-5.112, 6.313, 5.767], [-5.114, 2.7, 5.768], [-2.573, -0.003, 7.007], [-2.571, 3.606, 7.007], [-7.658, -0.005, 7.008], [-7.653, 3.617, 7.003], [-3.844, 0.867, 7.058], [-1.284, 4.496, 7.048], [-1.282, 0.88, 7.047], [-5.11, 7.203, 7.058], [-5.116, 3.593, 7.054], [-3.842, 4.475, 7.055], [-6.384, 0.861, 7.052], [-6.383, 4.486, 7.057], [-1.278, 1.96, 8.082], [-1.281, 5.579, 8.082], [-3.835, 1.864, 8.216], [-6.38, 1.864, 8.209], [-6.381, 5.479, 8.217], [-3.843, 5.468, 8.218], [-2.537, 2.669, 8.276], [-2.549, 6.277, 8.272], [-0.014, 2.667, 8.27], [-0.014, 6.278, 8.278], [-5.11, 2.675, 8.357], [-5.111, 6.286, 8.362], [-3.351, 3.274, 10.327], [-3.352, 6.886, 10.326], [-6.901, 3.265, 10.337], [-6.901, 6.88, 10.341], [-1.299, 5.098, 12.114], [-1.299, 1.485, 12.114], [-5.117, 5.104, 12.33], [-5.116, 1.491, 12.331], [-3.161, 3.302, 14.31], [-7.083, 3.303, 14.302], [-3.161, 6.915, 14.31], [-7.083, 6.916, 14.302], [-5.121, 5.114, 16.283], [-1.285, 5.109, 16.276], [-5.121, 1.5, 16.283], [-1.285, 1.495, 16.276], [-3.156, 3.303, 18.248], [-7.085, 3.303, 18.249], [-3.156, 6.917, 18.248], [-7.085, 6.916, 18.249]]}, "structure_relaxed_in_r2scan": {"lattice_angstrom": [[0.0, 7.227, 0.0], [-7.665, 0.0, 0.0], [2.544, -3.609, 33.838]], "species": ["In", "In", "In", "In", "Y", "Y", "Y", "Y", "N", "N", "N", "N", "N", "N", "B", "B", "B", "B", "B", "B", "N", "N", "B", "N", "B", "N", "N", "N", "B", "B", "B", "B", "N", "N", "N", "N", "B", "N", "N", "B", "B", "B", "B", "B", "B", "B", "N", "N", "N", "B", "B", "N", "B", "N", "B", "N", "N", "N", "B", "N", "N", "B", "B", "B", "B", "B", "N", "N", "N", "N", "N", "N", "N", "N", "B", "B", "B", "B", "B", "B", "N", "N", "N", "N", "N", "N", "B", "B", "B", "B", "B", "B", "N", "N", "N", "N", "N", "N", "B", "B", "B", "B", "B", "B", "N", "N", "N", "N", "N", "N", "B", "B", "B", "B", "B", "B", "N", "N", "N", "N", "N", "N", "B", "B", "B", "B", "B", "B", "N", "N", "N", "N", "N", "N", "B", "B", "B", "B", "B", "B", "B", "B", "B", "N", "N", "B", "N", "N", "N", "N", "B", "B", "B", "B", "N", "N", "N", "B", "N", "B", "B", "B", "N", "N", "B", "B", "B", "B", "N", "N", "N", "B", "B", "N", "N", "N", "B", "B", "B", "B", "B", "B", "N", "N", "N", "N", "N", "N", "Y", "Y", "Y", "Y", "In", "In", "In", "In", "Y", "Y", "Y", "Y", "In", "In", "In", "In", "Y", "Y", "Y", "Y"], "cartesian_positions_angstrom": [[0.002, 1.477, -13.642], [0.002, 5.09, -13.642], [-3.829, 1.484, -13.436], [-3.829, 5.097, -13.436], [-1.781, 3.282, -11.593], [-1.781, 6.895, -11.594], [-5.877, 6.894, -11.596], [-5.878, 3.28, -11.595], [-0.0, 6.287, -9.642], [-0.0, 2.672, -9.64], [-2.566, 2.69, -9.529], [-5.097, 6.303, -9.529], [-5.097, 2.689, -9.528], [-2.568, 6.303, -9.531], [-6.385, 5.468, -9.526], [-1.281, 5.467, -9.528], [-1.28, 1.852, -9.527], [-6.385, 1.853, -9.524], [-3.831, 1.996, -9.349], [-3.832, 5.608, -9.348], [-6.393, 4.5, -8.32], [-1.274, 0.884, -8.321], [-0.002, 7.211, -8.359], [-3.83, 0.908, -8.313], [0.0, 3.598, -8.358], [-1.271, 4.5, -8.32], [-3.832, 4.519, -8.312], [-6.393, 0.883, -8.318], [-2.542, 3.632, -8.306], [-5.121, 3.632, -8.306], [-2.545, 0.015, -8.307], [-5.119, 0.019, -8.306], [0.002, 6.317, -7.04], [-0.002, 2.704, -7.038], [-5.11, 2.717, -7.014], [-2.553, 2.715, -7.015], [-6.392, 5.418, -7.03], [-2.553, 6.33, -7.013], [-5.112, 6.33, -7.013], [-1.272, 1.803, -7.03], [-1.271, 5.42, -7.029], [-6.393, 1.808, -7.03], [-3.832, 1.824, -6.998], [-3.832, 5.439, -7.0], [0.001, 3.61, -5.755], [0.0, -0.002, -5.759], [-1.274, 4.516, -5.751], [-6.389, 0.904, -5.753], [-6.39, 4.518, -5.75], [-2.551, 0.001, -5.744], [-5.116, 3.616, -5.743], [-3.831, 0.908, -5.742], [-5.112, 0.003, -5.744], [-1.276, 0.902, -5.75], [-2.55, 3.615, -5.745], [-3.833, 4.519, -5.747], [-0.001, 6.325, -4.474], [-7.666, 2.708, -4.472], [-1.276, 5.419, -4.472], [-5.11, 2.712, -4.468], [-2.554, 6.325, -4.468], [-6.39, 5.421, -4.47], [-6.388, 1.806, -4.472], [-1.277, 1.805, -4.471], [-3.831, 1.811, -4.464], [-3.833, 5.421, -4.467], [-5.111, 6.326, -4.469], [-2.553, 2.713, -4.468], [-1.278, 4.517, -3.194], [-1.278, 0.903, -3.194], [-6.387, 4.517, -3.194], [-6.387, 0.903, -3.194], [-3.832, 4.517, -3.194], [-3.832, 0.903, -3.194], [0.0, 0.0, -3.194], [0.0, 3.613, -3.194], [-5.11, 0.0, -3.194], [-5.11, 3.613, -3.194], [-2.555, 0.0, -3.194], [-2.555, 3.613, -3.194], [0.0, 6.323, -1.916], [0.0, 2.71, -1.916], [-5.11, 6.323, -1.916], [-5.11, 2.71, -1.916], [-2.555, 6.323, -1.916], [-2.555, 2.71, -1.916], [-6.387, 1.807, -1.916], [-6.387, 5.42, -1.916], [-3.832, 1.807, -1.916], [-3.832, 5.42, -1.916], [-1.278, 1.807, -1.916], [-1.278, 5.42, -1.916], [-6.387, 0.903, -0.639], [-6.387, 4.517, -0.639], [-3.832, 0.903, -0.639], [-3.832, 4.517, -0.639], [-1.278, 0.903, -0.639], [-1.278, 4.517, -0.639], [-5.11, 3.613, -0.639], [-5.11, 7.227, -0.639], [-2.555, 3.613, -0.639], [-2.555, 7.227, -0.639], [0.0, 3.613, -0.639], [0.0, 7.227, -0.639], [-5.11, 2.71, 0.639], [-5.11, 6.323, 0.639], [-2.555, 2.71, 0.639], [-2.555, 6.323, 0.639], [-7.665, 2.71, 0.639], [-7.665, 6.323, 0.639], [-3.832, 5.42, 0.639], [-3.832, 1.807, 0.639], [-1.278, 5.42, 0.639], [-1.278, 1.807, 0.639], [-6.387, 5.42, 0.639], [-6.387, 1.807, 0.639], [-3.832, 4.517, 1.916], [-3.832, 0.903, 1.916], [-1.278, 4.517, 1.916], [-1.278, 0.903, 1.916], [-6.387, 4.517, 1.916], [-6.387, 0.903, 1.916], [-2.555, 0.0, 1.916], [-2.555, 3.613, 1.916], [0.0, 0.0, 1.916], [0.0, 3.613, 1.916], [-5.11, 0.0, 1.916], [-5.11, 3.613, 1.916], [-2.555, 6.323, 3.194], [-2.555, 2.71, 3.194], [0.0, 6.323, 3.194], [0.0, 2.71, 3.194], [-5.11, 6.323, 3.194], [-5.11, 2.71, 3.194], [-1.278, 1.807, 3.194], [-1.278, 5.42, 3.194], [-6.387, 1.807, 3.194], [-6.387, 5.42, 3.194], [-3.832, 1.807, 3.194], [-3.832, 5.42, 3.194], [-7.659, 0.001, 4.467], [-2.56, 3.615, 4.467], [-2.56, -0.0, 4.468], [-1.276, 4.517, 4.468], [-1.278, 0.903, 4.469], [0.005, 3.613, 4.467], [-3.835, 4.516, 4.472], [-3.834, 0.902, 4.472], [-6.385, 4.515, 4.471], [-6.385, 0.904, 4.473], [-5.11, -0.002, 4.478], [-5.109, 3.611, 4.478], [-1.277, 5.436, 5.722], [-1.277, 1.824, 5.722], [-2.556, 6.326, 5.737], [0.002, 6.328, 5.737], [-2.556, 2.716, 5.736], [-3.839, 5.417, 5.751], [-7.662, 2.716, 5.738], [-3.838, 1.805, 5.751], [-6.381, 5.417, 5.75], [-6.38, 1.807, 5.75], [-5.11, 6.316, 5.759], [-5.109, 2.704, 5.76], [-2.566, 0.015, 7.029], [-2.566, 3.632, 7.028], [-7.652, 0.019, 7.028], [-7.655, 3.629, 7.03], [-3.837, 0.883, 7.04], [-1.276, 4.519, 7.035], [-1.277, 0.905, 7.034], [-5.11, 7.211, 7.079], [-5.108, 3.597, 7.079], [-3.838, 4.5, 7.042], [-6.381, 0.888, 7.041], [-6.382, 4.496, 7.04], [-1.278, 1.995, 8.07], [-1.276, 5.607, 8.071], [-3.829, 1.847, 8.254], [-6.389, 1.858, 8.244], [-6.389, 5.47, 8.242], [-3.826, 5.462, 8.255], [-2.543, 2.689, 8.249], [-2.539, 6.302, 8.252], [-0.012, 2.688, 8.254], [-0.011, 6.302, 8.252], [-5.11, 2.673, 8.362], [-5.11, 6.285, 8.361], [-3.336, 3.287, 10.308], [-3.336, 6.9, 10.309], [-6.902, 3.281, 10.32], [-6.902, 6.894, 10.319], [-1.287, 5.1, 12.158], [-1.287, 1.487, 12.158], [-5.117, 5.093, 12.364], [-5.117, 1.48, 12.364], [-3.151, 3.288, 14.308], [-7.084, 3.289, 14.309], [-3.151, 6.901, 14.308], [-7.084, 6.902, 14.309], [-5.117, 5.097, 16.281], [-1.286, 5.096, 16.28], [-5.117, 1.484, 16.281], [-1.285, 1.482, 16.28], [-3.15, 3.289, 18.252], [-7.085, 3.289, 18.252], [-3.15, 6.902, 18.252], [-7.085, 6.902, 18.252]]}}, {"contact_face": "(100)", "contact_strains_percent": [2.1, -3.8], "area_angstrom2": 55.4, "formula": "B94In12N96Y16", "electron_barrier_eV": 2.44, "hole_barrier_eV": 3.34, "interface_energy_J_per_m2": 2.15, "k_mesh": [6, 4, 1], "largest_force_eV_per_angstrom": 0.157, "relaxation_settled": true, "thickest_mixed_layer_angstrom": 0.0, "contact_atoms": 28, "contact_atoms_over_3.6_angstrom_from_the_semiconductors": 20, "structure_from_the_learned_potential": {"lattice_angstrom": [[5.11, 0.0, 0.0], [0.0, 10.84, 0.0], [-1.28, 0.86, 34.895]], "species": ["In", "In", "In", "In", "Y", "Y", "Y", "Y", "N", "N", "N", "N", "N", "N", "B", "B", "B", "B", "B", "N", "B", "B", "N", "N", "N", "N", "B", "B", "B", "B", "N", "B", "N", "N", "N", "N", "N", "N", "B", "B", "B", "B", "B", "B", "B", "N", "N", "N", "B", "N", "B", "N", "B", "B", "N", "B", "N", "N", "N", "B", "N", "N", "B", "N", "B", "B", "B", "N", "N", "N", "N", "N", "N", "B", "B", "B", "B", "B", "B", "N", "N", "N", "N", "N", "N", "B", "B", "B", "B", "B", "B", "N", "N", "N", "N", "N", "N", "B", "B", "B", "B", "B", "B", "N", "N", "N", "N", "N", "N", "B", "B", "B", "B", "B", "B", "N", "N", "N", "N", "N", "N", "B", "B", "B", "B", "B", "B", "N", "N", "N", "N", "N", "N", "B", "B", "B", "B", "B", "B", "B", "N", "B", "N", "B", "B", "B", "N", "N", "N", "B", "N", "B", "B", "N", "B", "B", "N", "N", "N", "N", "N", "B", "B", "B", "B", "B", "B", "B", "N", "N", "N", "N", "N", "N", "B", "N", "B", "B", "B", "B", "N", "N", "N", "N", "B", "N", "B", "B", "B", "B", "B", "B", "N", "N", "N", "N", "N", "N", "Y", "Y", "Y", "Y", "In", "In", "In", "In", "Y", "Y", "Y", "Y", "In", "In", "In", "In", "Y", "Y", "Y", "Y"], "cartesian_positions_angstrom": [[3.828, 9.74, -13.496], [1.279, 6.775, -13.444], [1.282, 1.403, -13.259], [3.832, 4.313, -13.267], [1.274, 9.598, -11.79], [3.833, 6.989, -11.607], [1.277, 3.824, -11.368], [3.83, 1.217, -10.593], [0.079, 2.744, -9.668], [2.481, 2.75, -9.668], [2.573, 6.212, -9.624], [5.089, 6.212, -9.626], [0.013, 9.893, -9.609], [2.544, 9.897, -9.608], [3.834, 9.126, -9.502], [1.281, 2.027, -9.358], [1.276, 5.575, -9.329], [3.832, 5.501, -9.328], [1.28, 9.191, -9.314], [3.833, 8.097, -8.353], [5.101, 3.552, -8.347], [2.562, 3.554, -8.348], [1.278, 8.076, -8.33], [1.278, 0.894, -8.318], [3.83, 4.449, -8.314], [1.276, 4.493, -8.307], [2.565, 7.221, -8.284], [5.102, 7.219, -8.285], [5.093, 0.016, -8.26], [2.574, 0.018, -8.259], [3.833, 0.813, -8.264], [3.831, 1.774, -7.05], [2.554, 2.696, -7.044], [-0.001, 2.692, -7.042], [-0.002, 6.32, -7.027], [2.556, 6.318, -7.03], [0.012, 9.909, -7.016], [2.54, 9.909, -7.016], [3.835, 9.037, -6.989], [1.279, 1.811, -6.995], [3.832, 5.411, -6.991], [1.278, 5.41, -6.989], [1.274, 9.024, -6.956], [2.56, 3.606, -5.75], [-0.006, 3.604, -5.75], [1.276, 4.51, -5.751], [3.831, 4.52, -5.756], [3.832, 0.899, -5.748], [5.108, 7.224, -5.721], [3.83, 8.125, -5.748], [-0.002, 0.003, -5.732], [1.277, 0.898, -5.756], [2.557, 0.003, -5.727], [2.556, 7.223, -5.725], [1.276, 8.116, -5.735], [3.833, 1.802, -4.472], [-0.0, 2.706, -4.476], [2.555, 2.706, -4.477], [-0.002, 6.315, -4.467], [1.277, 5.416, -4.463], [2.556, 6.314, -4.472], [0.002, 9.933, -4.47], [1.278, 1.804, -4.47], [2.551, 9.933, -4.47], [3.832, 9.04, -4.459], [3.834, 5.416, -4.461], [1.279, 9.033, -4.455], [3.832, 4.517, -3.194], [3.832, 8.13, -3.194], [3.832, 0.903, -3.194], [1.278, 4.517, -3.194], [1.278, 8.13, -3.194], [1.278, 0.903, -3.194], [0.0, 7.227, -3.194], [0.0, 0.0, -3.194], [0.0, 3.613, -3.194], [2.555, 7.227, -3.194], [2.555, 0.0, -3.194], [2.555, 3.613, -3.194], [0.0, 6.323, -1.916], [0.0, 9.936, -1.916], [0.0, 2.71, -1.916], [2.555, 6.323, -1.916], [2.555, 9.936, -1.916], [2.555, 2.71, -1.916], [1.278, 9.033, -1.916], [1.278, 1.807, -1.916], [1.278, 5.42, -1.916], [3.832, 9.033, -1.916], [3.832, 1.807, -1.916], [3.832, 5.42, -1.916], [1.278, 8.13, -0.639], [1.278, 0.903, -0.639], [1.278, 4.517, -0.639], [3.832, 8.13, -0.639], [3.832, 0.903, -0.639], [3.832, 4.517, -0.639], [2.555, 0.0, -0.639], [2.555, 3.613, -0.639], [2.555, 7.227, -0.639], [5.11, 0.0, -0.639], [5.11, 3.613, -0.639], [5.11, 7.227, -0.639], [2.555, 9.936, 0.639], [2.555, 2.71, 0.639], [2.555, 6.323, 0.639], [0.0, 9.936, 0.639], [0.0, 2.71, 0.639], [0.0, 6.323, 0.639], [3.832, 1.807, 0.639], [3.832, 5.42, 0.639], [3.832, 9.033, 0.639], [1.278, 1.807, 0.639], [1.278, 5.42, 0.639], [1.278, 9.033, 0.639], [3.832, 0.903, 1.916], [3.832, 4.517, 1.916], [3.832, 8.13, 1.916], [1.278, 0.903, 1.916], [1.278, 4.517, 1.916], [1.278, 8.13, 1.916], [0.0, 3.613, 1.916], [0.0, 7.227, 1.916], [0.0, 0.0, 1.916], [2.555, 3.613, 1.916], [2.555, 7.227, 1.916], [2.555, 0.0, 1.916], [0.0, 2.71, 3.194], [0.0, 6.323, 3.194], [0.0, 9.936, 3.194], [2.555, 2.71, 3.194], [2.555, 6.323, 3.194], [2.555, 9.936, 3.194], [1.278, 5.42, 3.194], [1.278, 9.033, 3.194], [1.278, 1.807, 3.194], [3.832, 5.42, 3.194], [3.832, 9.033, 3.194], [3.832, 1.807, 3.194], [2.554, 7.23, 4.454], [1.275, 4.515, 4.469], [0.002, 3.613, 4.462], [1.276, 8.126, 4.468], [2.552, 3.611, 4.464], [-0.001, 7.231, 4.46], [2.557, 0.003, 4.468], [3.83, 8.126, 4.468], [3.833, 0.901, 4.475], [3.832, 4.509, 4.472], [5.11, -0.002, 4.469], [1.276, 0.898, 4.475], [1.273, 5.417, 5.727], [1.276, 9.035, 5.728], [2.554, 6.31, 5.731], [3.832, 9.032, 5.731], [3.835, 5.416, 5.728], [2.554, 9.933, 5.748], [5.109, 2.704, 5.747], [5.108, 9.93, 5.742], [-0.002, 6.321, 5.747], [2.552, 2.7, 5.748], [3.835, 1.792, 5.752], [1.273, 1.788, 5.755], [2.551, 7.22, 6.954], [5.107, 3.598, 6.985], [2.553, 3.604, 6.986], [-0.002, 7.228, 6.995], [2.555, -0.004, 6.997], [3.817, 8.106, 7.025], [1.286, 8.108, 7.02], [1.273, 4.51, 7.028], [3.832, 4.51, 7.031], [3.832, 0.883, 7.045], [1.276, 0.882, 7.052], [5.11, 10.802, 7.049], [5.106, 9.852, 8.266], [3.846, 9.058, 8.27], [1.259, 9.059, 8.267], [1.269, 5.418, 8.283], [3.842, 5.42, 8.285], [2.554, 2.701, 8.31], [0.004, 2.65, 8.318], [2.555, 6.281, 8.332], [2.553, 9.938, 8.327], [3.841, 1.755, 8.348], [5.11, 6.291, 8.354], [1.272, 1.752, 8.352], [2.556, 7.396, 9.321], [0.004, 3.703, 9.33], [2.557, 3.781, 9.332], [2.556, 0.233, 9.364], [0.0, 7.322, 9.519], [1.291, 8.104, 9.608], [3.819, 8.106, 9.61], [1.26, 4.414, 9.63], [3.856, 4.413, 9.629], [3.758, 0.952, 9.673], [1.355, 0.95, 9.674], [5.107, 10.262, 10.6], [2.554, 2.025, 11.382], [5.111, 5.219, 11.595], [2.551, 7.794, 11.79], [5.108, 2.542, 13.263], [2.556, 10.439, 13.268], [2.553, 4.958, 13.428], [5.107, 7.976, 13.517], [2.556, 7.872, 15.557], [0.002, 5.173, 15.524], [2.558, 2.4, 15.401], [0.002, 10.686, 15.304], [0.001, 7.859, 17.453], [2.556, 5.026, 17.492], [0.003, 2.445, 17.465], [2.555, 10.673, 17.391], [2.556, 7.834, 19.368], [0.002, 5.047, 19.508], [2.558, 2.465, 19.599], [-0.002, 10.546, 19.329]]}, "structure_relaxed_in_r2scan": {"lattice_angstrom": [[5.11, 0.0, 0.0], [0.0, 10.84, 0.0], [-1.279, 0.847, 34.602]], "species": ["In", "In", "In", "In", "Y", "Y", "Y", "Y", "N", "N", "N", "N", "N", "N", "B", "B", "B", "B", "B", "N", "B", "B", "N", "N", "N", "N", "B", "B", "B", "B", "N", "B", "N", "N", "N", "N", "N", "N", "B", "B", "B", "B", "B", "B", "B", "N", "N", "N", "B", "N", "B", "N", "B", "B", "N", "B", "N", "N", "N", "B", "N", "N", "B", "N", "B", "B", "B", "N", "N", "N", "N", "N", "N", "B", "B", "B", "B", "B", "B", "N", "N", "N", "N", "N", "N", "B", "B", "B", "B", "B", "B", "N", "N", "N", "N", "N", "N", "B", "B", "B", "B", "B", "B", "N", "N", "N", "N", "N", "N", "B", "B", "B", "B", "B", "B", "N", "N", "N", "N", "N", "N", "B", "B", "B", "B", "B", "B", "N", "N", "N", "N", "N", "N", "B", "B", "B", "B", "B", "B", "B", "N", "B", "N", "B", "B", "B", "N", "N", "N", "B", "N", "B", "B", "N", "B", "B", "N", "N", "N", "N", "N", "B", "B", "B", "B", "B", "B", "B", "N", "N", "N", "N", "N", "N", "B", "N", "B", "B", "B", "B", "N", "N", "N", "N", "B", "N", "B", "B", "B", "B", "B", "B", "N", "N", "N", "N", "N", "N", "Y", "Y", "Y", "Y", "In", "In", "In", "In", "Y", "Y", "Y", "Y", "In", "In", "In", "In", "Y", "Y", "Y", "Y"], "cartesian_positions_angstrom": [[3.831, 9.562, -13.621], [1.277, 6.897, -13.435], [1.277, 1.56, -13.225], [3.832, 4.256, -13.258], [1.276, 9.735, -11.776], [3.832, 6.987, -11.589], [1.277, 3.951, -11.36], [3.832, 1.352, -10.594], [0.084, 2.807, -9.644], [2.472, 2.807, -9.644], [2.571, 6.244, -9.594], [5.094, 6.244, -9.594], [0.022, 9.93, -9.622], [2.534, 9.929, -9.623], [3.833, 9.093, -9.664], [1.278, 2.065, -9.375], [1.278, 5.612, -9.297], [3.832, 5.503, -9.368], [1.278, 9.261, -9.282], [3.833, 8.131, -8.344], [5.1, 3.6, -8.35], [2.564, 3.6, -8.35], [1.277, 8.125, -8.321], [1.278, 0.924, -8.323], [3.832, 4.488, -8.302], [1.277, 4.537, -8.266], [2.573, 7.252, -8.318], [5.092, 7.25, -8.317], [5.094, 0.031, -8.296], [2.57, 0.031, -8.296], [3.832, 0.833, -8.275], [3.833, 1.788, -7.071], [2.557, 2.704, -7.038], [-0.002, 2.704, -7.038], [-0.002, 6.335, -7.019], [2.557, 6.336, -7.02], [0.012, 9.924, -7.015], [2.544, 9.925, -7.015], [3.832, 9.041, -7.033], [1.278, 1.819, -7.017], [3.832, 5.423, -7.006], [1.278, 5.428, -6.989], [1.278, 9.041, -6.976], [2.559, 3.608, -5.762], [-0.004, 3.607, -5.761], [1.277, 4.516, -5.739], [3.833, 4.52, -5.749], [3.833, 0.905, -5.742], [5.104, 7.232, -5.741], [3.832, 8.135, -5.747], [-0.005, 0.005, -5.746], [1.277, 0.903, -5.748], [2.56, 0.006, -5.745], [2.56, 7.232, -5.742], [1.278, 8.125, -5.736], [3.832, 1.808, -4.474], [0.001, 2.712, -4.475], [2.554, 2.713, -4.476], [-0.001, 6.324, -4.47], [1.278, 5.418, -4.465], [2.556, 6.324, -4.47], [0.001, 9.938, -4.468], [1.278, 1.808, -4.472], [2.554, 9.938, -4.468], [3.833, 9.039, -4.467], [3.832, 5.419, -4.467], [1.277, 9.037, -4.461], [3.832, 4.517, -3.194], [3.832, 8.13, -3.194], [3.832, 0.903, -3.194], [1.278, 4.517, -3.194], [1.278, 8.13, -3.194], [1.278, 0.903, -3.194], [0.0, 7.227, -3.194], [0.0, 0.0, -3.194], [0.0, 3.613, -3.194], [2.555, 7.227, -3.194], [2.555, 0.0, -3.194], [2.555, 3.613, -3.194], [0.0, 6.323, -1.916], [0.0, 9.936, -1.916], [0.0, 2.71, -1.916], [2.555, 6.323, -1.916], [2.555, 9.936, -1.916], [2.555, 2.71, -1.916], [1.278, 9.033, -1.916], [1.278, 1.807, -1.916], [1.278, 5.42, -1.916], [3.832, 9.033, -1.916], [3.832, 1.807, -1.916], [3.832, 5.42, -1.916], [1.278, 8.13, -0.639], [1.278, 0.903, -0.639], [1.278, 4.517, -0.639], [3.832, 8.13, -0.639], [3.832, 0.903, -0.639], [3.832, 4.517, -0.639], [2.555, 0.0, -0.639], [2.555, 3.613, -0.639], [2.555, 7.227, -0.639], [5.11, 0.0, -0.639], [5.11, 3.613, -0.639], [5.11, 7.227, -0.639], [2.555, 9.936, 0.639], [2.555, 2.71, 0.639], [2.555, 6.323, 0.639], [0.0, 9.936, 0.639], [0.0, 2.71, 0.639], [0.0, 6.323, 0.639], [3.832, 1.807, 0.639], [3.832, 5.42, 0.639], [3.832, 9.033, 0.639], [1.278, 1.807, 0.639], [1.278, 5.42, 0.639], [1.278, 9.033, 0.639], [3.832, 0.903, 1.916], [3.832, 4.517, 1.916], [3.832, 8.13, 1.916], [1.278, 0.903, 1.916], [1.278, 4.517, 1.916], [1.278, 8.13, 1.916], [0.0, 3.613, 1.916], [0.0, 7.227, 1.916], [0.0, 0.0, 1.916], [2.555, 3.613, 1.916], [2.555, 7.227, 1.916], [2.555, 0.0, 1.916], [0.0, 2.71, 3.194], [0.0, 6.323, 3.194], [0.0, 9.936, 3.194], [2.555, 2.71, 3.194], [2.555, 6.323, 3.194], [2.555, 9.936, 3.194], [1.278, 5.42, 3.194], [1.278, 9.033, 3.194], [1.278, 1.807, 3.194], [3.832, 5.42, 3.194], [3.832, 9.033, 3.194], [3.832, 1.807, 3.194], [2.555, 7.229, 4.462], [1.276, 4.515, 4.468], [-0.0, 3.611, 4.468], [1.278, 8.129, 4.466], [2.555, 3.61, 4.466], [0.0, 7.23, 4.469], [2.555, 0.001, 4.473], [3.832, 8.129, 4.466], [3.833, 0.904, 4.474], [3.834, 4.516, 4.468], [5.11, -0.002, 4.476], [1.277, 0.903, 4.473], [1.273, 5.421, 5.741], [1.273, 9.033, 5.746], [2.555, 6.315, 5.736], [3.836, 9.033, 5.746], [3.837, 5.421, 5.742], [2.555, 9.932, 5.746], [5.11, 2.707, 5.747], [5.11, 9.932, 5.744], [-0.0, 6.323, 5.747], [2.554, 2.706, 5.74], [3.836, 1.796, 5.762], [1.274, 1.796, 5.761], [2.555, 7.234, 6.976], [5.11, 3.612, 7.003], [2.555, 3.622, 6.987], [-0.0, 7.23, 7.032], [2.555, 0.01, 7.014], [3.822, 8.116, 7.017], [1.288, 8.116, 7.018], [1.274, 4.526, 7.021], [3.836, 4.527, 7.022], [3.833, 0.896, 7.04], [1.276, 0.896, 7.04], [5.11, 10.82, 7.07], [5.11, 9.867, 8.276], [3.848, 9.065, 8.296], [1.262, 9.065, 8.296], [1.26, 5.445, 8.317], [3.85, 5.446, 8.317], [2.555, 2.731, 8.266], [-0.0, 2.681, 8.302], [2.554, 6.32, 8.321], [2.555, 9.958, 8.322], [3.842, 1.793, 8.35], [5.11, 6.325, 8.344], [1.268, 1.793, 8.35], [2.555, 7.455, 9.283], [-0.0, 3.699, 9.365], [2.555, 3.808, 9.295], [2.554, 0.258, 9.374], [-0.0, 7.288, 9.666], [1.299, 8.124, 9.623], [3.811, 8.123, 9.624], [1.262, 4.438, 9.592], [3.848, 4.438, 9.592], [3.748, 1.0, 9.644], [1.36, 1.0, 9.644], [5.109, 10.388, 10.596], [2.554, 2.142, 11.364], [5.109, 5.184, 11.592], [2.551, 7.922, 11.772], [5.108, 2.45, 13.255], [2.553, 10.593, 13.244], [2.554, 5.076, 13.415], [5.107, 7.781, 13.633], [2.552, 7.878, 15.438], [-0.002, 5.057, 15.446], [2.553, 2.381, 15.294], [-0.002, 10.594, 15.183], [-0.002, 7.826, 17.278], [2.553, 4.951, 17.348], [-0.002, 2.378, 17.326], [2.553, 10.63, 17.267], [2.553, 7.696, 19.147], [-0.002, 5.04, 19.334], [2.553, 2.383, 19.458], [-0.002, 10.534, 19.14]]}}, {"contact_face": "(110)", "contact_strains_percent": [-3.8, -3.8], "area_angstrom2": 36.9, "formula": "B64In12N64Y12", "electron_barrier_eV": 2.71, "hole_barrier_eV": 3.07, "interface_energy_J_per_m2": 2.54, "k_mesh": [4, 4, 1], "largest_force_eV_per_angstrom": 0.24, "relaxation_settled": true, "thickest_mixed_layer_angstrom": 0.0, "contact_atoms": 24, "contact_atoms_over_3.6_angstrom_from_the_semiconductors": 16, "structure_from_the_learned_potential": {"lattice_angstrom": [[5.11, 3.613, 0.0], [-5.11, 3.613, 0.0], [-1.896, -1.774, 38.39]], "species": ["Y", "Y", "In", "In", "In", "In", "Y", "Y", "N", "N", "N", "N", "B", "B", "B", "B", "N", "N", "B", "N", "B", "B", "B", "N", "N", "N", "N", "N", "B", "B", "B", "B", "N", "N", "B", "B", "N", "B", "B", "N", "N", "B", "N", "N", "B", "B", "N", "B", "N", "N", "N", "N", "B", "B", "B", "B", "N", "N", "N", "N", "B", "B", "B", "B", "N", "N", "N", "N", "B", "B", "B", "B", "N", "N", "N", "N", "B", "B", "B", "B", "N", "N", "N", "N", "B", "B", "B", "B", "N", "N", "N", "N", "B", "B", "B", "B", "B", "B", "N", "N", "N", "N", "B", "B", "N", "N", "B", "B", "B", "B", "N", "N", "B", "B", "B", "B", "N", "N", "N", "N", "N", "N", "B", "B", "B", "B", "N", "N", "B", "B", "B", "B", "N", "N", "N", "N", "Y", "Y", "In", "In", "In", "In", "Y", "Y", "In", "In", "Y", "Y", "In", "In", "Y", "Y"], "cartesian_positions_angstrom": [[-1.035, 3.073, -15.344], [3.748, 3.068, -15.17], [1.344, 1.113, -14.7], [1.341, 5.036, -14.666], [-1.272, 1.416, -12.617], [-1.257, 4.697, -12.59], [1.396, 3.087, -11.664], [-3.941, 3.118, -11.617], [0.017, 2.659, -9.586], [-2.574, 2.666, -9.58], [2.544, 2.664, -9.574], [0.016, 6.27, -9.572], [1.277, 1.861, -9.411], [1.283, 5.486, -9.39], [-1.278, 1.992, -9.393], [-1.278, 5.597, -9.386], [-1.278, 4.488, -8.35], [-1.274, 0.878, -8.348], [0.01, 3.599, -8.304], [1.279, 4.471, -8.287], [2.549, 3.602, -8.294], [-2.563, 3.604, -8.296], [0.012, -0.012, -8.291], [-3.83, 4.466, -8.29], [-0.0, 2.699, -7.027], [2.558, 2.698, -7.022], [-2.55, 2.702, -7.022], [-0.001, 6.308, -7.02], [-1.275, 1.807, -6.989], [1.282, 5.416, -6.975], [-1.276, 5.416, -6.989], [1.278, 1.8, -6.99], [-1.278, 0.897, -5.752], [-1.278, 4.504, -5.753], [0.003, 3.607, -5.73], [2.555, 3.613, -5.729], [1.276, 4.511, -5.742], [-2.555, 3.608, -5.727], [-0.001, -0.005, -5.729], [1.278, 0.897, -5.744], [-2.556, 2.706, -4.47], [1.277, 5.42, -4.458], [2.557, 2.709, -4.47], [-0.004, 2.708, -4.467], [-1.278, 1.807, -4.46], [-1.279, 5.416, -4.461], [-0.003, 6.318, -4.468], [1.278, 1.81, -4.456], [1.278, 4.517, -3.194], [-1.278, 4.517, -3.194], [-1.278, 0.903, -3.194], [1.278, 0.903, -3.194], [-2.555, 3.613, -3.194], [0.0, 0.0, -3.194], [0.0, 3.613, -3.194], [2.555, 3.613, -3.194], [-2.555, 2.71, -1.916], [0.0, 6.323, -1.916], [0.0, 2.71, -1.916], [2.555, 2.71, -1.916], [-1.278, 5.42, -1.916], [1.278, 1.807, -1.916], [1.278, 5.42, -1.916], [-1.278, 1.807, -1.916], [-1.278, 4.517, -0.639], [1.278, 0.903, -0.639], [1.278, 4.517, -0.639], [-1.278, 0.903, -0.639], [-5.11, 3.613, -0.639], [2.555, 3.613, -0.639], [-2.555, 3.613, -0.639], [0.0, 3.613, -0.639], [0.0, 6.323, 0.639], [2.555, 2.71, 0.639], [-2.555, 2.71, 0.639], [0.0, 2.71, 0.639], [1.278, 1.807, 0.639], [-1.278, 1.807, 0.639], [-1.278, 5.42, 0.639], [1.278, 5.42, 0.639], [1.278, 0.903, 1.916], [-1.278, 0.903, 1.916], [-1.278, 4.517, 1.916], [1.278, 4.517, 1.916], [2.555, 3.613, 1.916], [0.0, 3.613, 1.916], [-5.11, 3.613, 1.916], [-2.555, 3.613, 1.916], [2.555, 2.71, 3.194], [0.0, 2.71, 3.194], [0.0, 6.323, 3.194], [-2.555, 2.71, 3.194], [-1.278, 1.807, 3.194], [1.278, 5.42, 3.194], [1.278, 1.807, 3.194], [-1.278, 5.42, 3.194], [-2.558, 3.624, 4.457], [2.553, 3.622, 4.459], [1.27, 4.52, 4.471], [1.271, 0.911, 4.471], [-1.279, 4.523, 4.466], [-1.278, 0.909, 4.467], [-0.005, 3.618, 4.461], [-0.002, 0.008, 4.461], [-2.558, 2.708, 5.74], [2.551, 2.702, 5.741], [1.273, 1.805, 5.733], [1.275, 5.422, 5.73], [-1.28, 1.808, 5.728], [-1.277, 5.419, 5.73], [-0.002, 6.319, 5.748], [-0.003, 2.703, 5.749], [2.552, 3.606, 6.983], [-0.005, -0.002, 6.987], [-2.553, 3.6, 6.993], [0.001, 3.606, 6.994], [1.275, 0.887, 7.021], [-1.279, 0.893, 7.014], [1.27, 4.507, 7.019], [-1.275, 4.502, 7.02], [2.552, 2.656, 8.282], [-2.557, 2.664, 8.296], [1.283, 1.791, 8.301], [1.284, 5.412, 8.298], [-1.292, 1.79, 8.294], [-1.286, 5.404, 8.302], [-0.002, 6.303, 8.343], [-0.007, 2.682, 8.349], [-0.001, 0.172, 9.388], [2.554, 3.671, 9.387], [-0.005, 3.796, 9.392], [-2.553, 3.669, 9.42], [1.294, 4.459, 9.568], [3.82, 4.459, 9.563], [-3.827, 4.462, 9.571], [-1.293, 4.468, 9.578], [2.669, 4.945, 11.593], [-2.666, 4.916, 11.643], [-0.012, 6.514, 12.57], [0.0, 3.232, 12.595], [2.475, 3.253, 14.646], [-2.637, 2.94, 14.682], [0.07, 1.279, 15.144], [-0.258, 4.897, 15.317], [-0.091, 3.142, 17.985], [-0.091, 6.512, 18.004], [-2.775, 4.817, 17.727], [2.578, 4.81, 17.557], [-3.095, 2.903, 20.358], [2.014, 3.146, 20.378], [-0.409, 1.203, 20.638], [-0.652, 4.811, 20.813]]}, "structure_relaxed_in_r2scan": {"lattice_angstrom": [[5.11, 3.613, 0.0], [-5.11, 3.613, 0.0], [-1.821, -1.915, 38.278]], "species": ["Y", "Y", "In", "In", "In", "In", "Y", "Y", "N", "N", "N", "N", "B", "B", "B", "B", "N", "N", "B", "N", "B", "B", "B", "N", "N", "N", "N", "N", "B", "B", "B", "B", "N", "N", "B", "B", "N", "B", "B", "N", "N", "B", "N", "N", "B", "B", "N", "B", "N", "N", "N", "N", "B", "B", "B", "B", "N", "N", "N", "N", "B", "B", "B", "B", "N", "N", "N", "N", "B", "B", "B", "B", "N", "N", "N", "N", "B", "B", "B", "B", "N", "N", "N", "N", "B", "B", "B", "B", "N", "N", "N", "N", "B", "B", "B", "B", "B", "B", "N", "N", "N", "N", "B", "B", "N", "N", "B", "B", "B", "B", "N", "N", "B", "B", "B", "B", "N", "N", "N", "N", "N", "N", "B", "B", "B", "B", "N", "N", "B", "B", "B", "B", "N", "N", "N", "N", "Y", "Y", "In", "In", "In", "In", "Y", "Y", "In", "In", "Y", "Y", "In", "In", "Y", "Y"], "cartesian_positions_angstrom": [[-1.176, 3.215, -15.361], [3.769, 3.188, -15.161], [1.284, 1.341, -14.554], [1.298, 5.081, -14.559], [-1.271, 1.595, -12.659], [-1.257, 4.79, -12.608], [1.422, 3.221, -11.565], [-3.963, 3.242, -11.541], [0.016, 2.678, -9.575], [-2.572, 2.678, -9.573], [2.55, 2.684, -9.558], [0.008, 6.292, -9.554], [1.277, 1.835, -9.482], [1.28, 5.458, -9.457], [-1.277, 2.001, -9.411], [-1.279, 5.601, -9.413], [-1.275, 4.511, -8.341], [-1.275, 0.907, -8.336], [0.007, 3.61, -8.329], [1.274, 4.491, -8.291], [2.55, 3.622, -8.324], [-2.563, 3.62, -8.329], [0.007, 0.006, -8.319], [-3.833, 4.494, -8.293], [0.001, 2.707, -7.017], [2.556, 2.717, -7.018], [-2.552, 2.712, -7.021], [-0.006, 6.319, -7.018], [-1.277, 1.816, -7.014], [1.278, 5.421, -7.012], [-1.284, 5.427, -7.015], [1.282, 1.805, -7.015], [-1.274, 0.904, -5.748], [-1.278, 4.516, -5.75], [-0.002, 3.61, -5.746], [2.556, 3.618, -5.746], [1.274, 4.515, -5.743], [-2.557, 3.615, -5.75], [0.001, -0.003, -5.748], [1.275, 0.904, -5.739], [-2.559, 2.714, -4.47], [1.277, 5.419, -4.468], [2.558, 2.713, -4.47], [-0.002, 2.707, -4.467], [-1.283, 1.81, -4.469], [-1.276, 5.422, -4.469], [0.001, 6.324, -4.469], [1.28, 1.81, -4.466], [1.278, 4.517, -3.194], [-1.278, 4.517, -3.194], [-1.278, 0.903, -3.194], [1.278, 0.903, -3.194], [-2.555, 3.613, -3.194], [0.0, 0.0, -3.194], [0.0, 3.613, -3.194], [2.555, 3.613, -3.194], [-2.555, 2.71, -1.916], [0.0, 6.323, -1.916], [0.0, 2.71, -1.916], [2.555, 2.71, -1.916], [-1.278, 5.42, -1.916], [1.278, 1.807, -1.916], [1.278, 5.42, -1.916], [-1.278, 1.807, -1.916], [-1.278, 4.517, -0.639], [1.278, 0.903, -0.639], [1.278, 4.517, -0.639], [-1.278, 0.903, -0.639], [-5.11, 3.613, -0.639], [2.555, 3.613, -0.639], [-2.555, 3.613, -0.639], [0.0, 3.613, -0.639], [0.0, 6.323, 0.639], [2.555, 2.71, 0.639], [-2.555, 2.71, 0.639], [0.0, 2.71, 0.639], [1.278, 1.807, 0.639], [-1.278, 1.807, 0.639], [-1.278, 5.42, 0.639], [1.278, 5.42, 0.639], [1.278, 0.903, 1.916], [-1.278, 0.903, 1.916], [-1.278, 4.517, 1.916], [1.278, 4.517, 1.916], [2.555, 3.613, 1.916], [0.0, 3.613, 1.916], [-5.11, 3.613, 1.916], [-2.555, 3.613, 1.916], [2.555, 2.71, 3.194], [0.0, 2.71, 3.194], [0.0, 6.323, 3.194], [-2.555, 2.71, 3.194], [-1.278, 1.807, 3.194], [1.278, 5.42, 3.194], [1.278, 1.807, 3.194], [-1.278, 5.42, 3.194], [-2.557, 3.616, 4.466], [2.559, 3.613, 4.468], [1.282, 4.518, 4.47], [1.272, 0.903, 4.468], [-1.276, 4.515, 4.468], [-1.278, 0.908, 4.472], [0.003, 3.617, 4.468], [-0.004, 0.001, 4.469], [-2.556, 2.712, 5.74], [2.554, 2.713, 5.745], [1.277, 1.808, 5.745], [1.278, 5.421, 5.748], [-1.277, 1.81, 5.75], [-1.279, 5.421, 5.745], [-0.001, 6.323, 5.751], [0.001, 2.712, 5.749], [2.557, 3.619, 7.013], [0.003, 0.007, 7.016], [-2.556, 3.614, 7.015], [-0.003, 3.625, 7.014], [1.275, 0.907, 7.017], [-1.27, 0.906, 7.02], [1.274, 4.517, 7.02], [-1.278, 4.52, 7.018], [2.555, 2.689, 8.292], [-2.556, 2.69, 8.294], [1.284, 1.814, 8.322], [1.286, 5.427, 8.327], [-1.284, 1.819, 8.321], [-1.286, 5.424, 8.33], [-0.001, 6.321, 8.344], [0.002, 2.716, 8.337], [-0.001, 0.186, 9.413], [2.552, 3.653, 9.46], [-0.003, 3.81, 9.41], [-2.553, 3.643, 9.485], [1.292, 4.487, 9.572], [3.823, 4.49, 9.556], [-3.828, 4.492, 9.558], [-1.293, 4.491, 9.575], [2.678, 5.052, 11.539], [-2.702, 5.03, 11.566], [-0.024, 6.597, 12.62], [-0.015, 3.401, 12.666], [2.53, 3.273, 14.556], [-2.578, 3.132, 14.569], [0.06, 1.389, 15.17], [-0.121, 5.021, 15.371], [-0.04, 3.29, 18.012], [-0.045, 6.67, 18.032], [-2.733, 4.97, 17.608], [2.658, 4.975, 17.49], [-3.07, 3.049, 20.274], [2.041, 3.287, 20.255], [-0.378, 1.384, 20.685], [-0.66, 4.99, 20.795]]}}], "notes_on_the_results": {"notes": ["the search could add or remove atoms at the chemical potentials given, as if from a reservoir, and the interface energy includes what that gained; had the two crystals been their only source, with pure elements left over, the same cells would give 2.77 J/m², or less if those elements reacted in turn"]}, "run_times": ["structure search with the learned potential PET-MAD, 4 runs (152 to 218 atoms): 709 to 1,230 s each on 16 vCPUs (AMD EPYC).", "r²SCAN relaxation in our DFT code, 3 runs (152 to 218 atoms): 202 to 841 s each on 16 vCPUs (AMD EPYC).", "r²SCAN single point in our DFT code (208 atoms): 468 s on 16 vCPUs (AMD EPYC).", "r²SCAN single point in our DFT code, 2 runs (152 to 218 atoms): 54 to 226 s each on 16 vCPUs (AMD EPYC)."]}